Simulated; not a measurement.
{"material": "amorphous SiO₂/largely crystalline HfO₂ with an oxide layer of 50% Mo and 50% Ti", "family": "dipole layers between amorphous silica and largely crystalline hafnia", "design": {"dopant": "Mo", "codopant": "Ti", "share": 50}, "added_cations_1e14_per_cm2": {"Mo": 3.63, "Ti": 3.63}, "method": "Learned potentials made this structure. NEP89 quenched the two films, and PET-MAD relaxed them, and then, with every mass set to 25 u, melted the middle of the stack at 5000 K, held it at 3200 K for 4.5 ps, cooled it to 1400 K in 9 ps and then to 100 K, and relaxed it. r²SCAN at 500 eV (PAW, Γ point, dipole correction) then relaxed it for up to 12 steps, towards 0.12 eV/Å. Atoms tagged 0 stayed where the potentials put them, and those tagged 2 moved as one body. The undoped stacks' and crystalline oxides' values were calculated beforehand in the DFT code, with the same PAW files. A threshold shift is the vacuum step of a blank, which is the same stack with a layer of HfO₂, less this stack's.", "check_against_measurements": "This method missed its check: for six elements, differences between mean shifts were 0.32 V off, where 0.25 was allowed and predicting no change gives 0.44. That supports a large change's direction, and not its size. The other quantities are unchecked. No measured shift was compared for Mo. Measured with Ti alone, in other stacks: about +0.25 V for 1 nm of its oxide (Maeng et al., Applied Physics Letters 96, 082905, 2010).", "limits": "There is no silicon channel, gate metal or fixed charge, and the layer was put at the interface by hand. The potentials have no explicit long-range electrostatics. PET-MAD's energies favour large dipoles more than r²SCAN's do, so it probably exaggerates differences between layers. The slab's free faces can set its gap. The melt's height is fixed by an assumed volume for each oxide, which the added thickness mostly repeats.", "note": "This is one small glass. Its step scatters from glass to glass by 0.6 to 1.2 V, depending on the layer, so only the mean of many is a prediction. A state's shares are as the DFT code divides it among the atoms, and another division would give other shares.", "zero_of_the_shifts": "The blank only adds HfO₂ to HfO₂, which should shift nothing, yet its vacuum step lies 0.26 ± 0.05 V from that of the stack with no layer, for an unknown cause. So the zero of these shifts is unsure by about that much, and those from the blank were mostly more negative than the measured ones.", "threshold_shift_of_all_cells_V": {"mean": -0.268, "standard_error": 0.067, "cells": 127, "mean_from_the_stack_with_no_layer": -0.002}, "r2SCAN": {"vacuum_step_hafnia_less_silica_eV": -1.478, "slab_gap_eV": 2.691, "highest_filled_state_shares": {"O": 0.93, "Si": 0.02, "Hf": 0.03, "Ti": 0.0, "Mo": 0.01}, "lowest_empty_state_shares": {"O": 0.37, "Si": 0.0, "Hf": 0.03, "Ti": 0.04, "Mo": 0.57}, "threshold_shift_V": 0.594, "largest_force_left_eV_per_angstrom": 0.115, "dopants": {"Mo": {"effective_coordination_number": 3.81, "oxygen_bond_angstrom": 1.771, "share_of_its_oxygens_on_Si": 0.06, "share_of_its_oxygens_on_Hf": 0.56}, "Ti": {"effective_coordination_number": 4.71, "oxygen_bond_angstrom": 1.91, "share_of_its_oxygens_on_Si": 0.17, "share_of_its_oxygens_on_Hf": 0.67}}, "Si_O_Si_bridges": 45, "oxygens_on_one_Si": 6, "O_O_bonds": 0}, "structure_from_the_learned_potentials": {"cell_angstrom": [10.5, 10.5, 30.0], "elements": "O Si O O O O Si O O O Si O O Si O O Si Si Si O O Si O O O Si Si O Si O O O Si O O Si Si O O Si O Si O Si O O O O Si Si O O Si O O Si O O Si O O O O O O O Si O O O Si O O O Hf O O O O O Hf O O Hf O O Hf O O O Hf O O O Hf O O O Hf O Hf O O O O O O O O O O O Hf O O Hf Hf Hf O O Hf O O Hf Hf Hf Hf Hf Hf Hf O O O Hf Hf Hf O O O O O O Hf O O O O O Ti Ti O O O O O O O Mo O O Mo O Mo O Mo O Ti O O O Ti O", "tags": "0100100010110011011101001011001101001001100010000001001000010111011011111122122211121122122121122121112221121222221121222221212221111111211112121111111111111111111111111111", "positions_angstrom": [[7.891, 5.193, 6.452], [9.267, 1.857, 10.574], [6.822, 0.282, 8.182], [1.609, 0.13, 8.133], [2.132, 1.144, 10.262], [0.536, 1.276, 6.011], [8.693, 3.921, 7.116], [8.406, 7.182, 8.153], [3.429, 8.811, 12.409], [0.491, 7.145, 8.046], [8.838, 4.723, 10.206], [7.787, 1.706, 9.988], [2.058, 3.404, 5.502], [9.74, 7.282, 9.092], [9.757, 6.09, 10.226], [6.582, 7.207, 11.956], [4.563, 2.6, 8.391], [2.237, 8.175, 11.511], [2.201, 5.244, 11.744], [7.333, 5.118, 10.535], [5.439, 8.671, 7.885], [9.896, 9.453, 11.273], [3.94, 5.146, 5.364], [1.858, 6.798, 5.773], [4.973, 6.211, 10.064], [4.308, 0.776, 6.062], [6.096, 5.862, 11.222], [0.935, 9.131, 11.676], [6.03, 9.64, 9.036], [7.02, 7.79, 5.979], [6.948, 9.016, 10.179], [4.097, 0.939, 12.075], [7.302, 1.797, 8.448], [9.788, 8.754, 9.789], [4.41, 7.724, 5.618], [0.564, 7.515, 6.45], [7.084, 8.717, 11.785], [9.622, 7.086, 5.822], [4.414, 2.258, 5.313], [4.611, 4.988, 13.65], [9.674, 0.581, 11.48], [1.221, 1.483, 8.935], [6.127, 2.892, 8.489], [3.434, 6.524, 6.1], [5.683, 4.886, 12.439], [3.928, 3.719, 7.436], [5.436, 10.142, 5.705], [4.317, 1.161, 7.654], [8.194, 6.815, 6.573], [3.628, 3.622, 5.847], [8.135, 2.38, 7.164], [1.824, 6.76, 12.168], [0.884, 2.815, 6.431], [3.536, 6.479, 7.709], [10.186, 1.672, 9.269], [1.424, 10.497, 6.511], [8.848, 4.271, 8.677], [2.868, 0.084, 5.774], [5.616, 8.594, 6.269], [9.332, 3.414, 11.092], [0.703, 9.109, 6.192], [6.154, 9.676, 12.687], [3.252, 4.66, 12.812], [4.721, 10.347, 9.827], [10.112, 3.799, 6.343], [4.123, 2.5, 9.919], [3.491, 6.445, 9.385], [1.507, 2.741, 7.948], [2.819, 7.83, 10.003], [8.676, 8.816, 12.136], [3.772, 1.018, 10.507], [2.596, 5.25, 10.154], [4.645, 6.384, 14.49], [6.543, 0.922, 21.057], [10.064, 0.62, 23.157], [8.316, 10.004, 22.87], [10.0, 3.308, 20.749], [6.564, 9.682, 24.682], [8.315, 7.281, 22.678], [8.312, 2.031, 22.671], [10.024, 4.842, 19.416], [4.814, 6.103, 18.972], [3.57, 7.432, 16.688], [4.813, 8.535, 24.259], [6.518, 8.661, 20.744], [4.808, 0.834, 19.159], [1.313, 8.536, 24.263], [1.312, 4.758, 22.873], [4.874, 8.853, 18.757], [4.813, 10.005, 22.868], [8.313, 3.282, 24.257], [1.172, 3.636, 18.763], [8.314, 4.756, 22.871], [6.705, 5.008, 17.211], [8.323, 7.591, 20.572], [3.065, 1.989, 24.626], [3.068, 7.241, 24.635], [8.283, 9.878, 14.945], [6.564, 5.87, 23.162], [3.021, 0.878, 21.017], [10.116, 10.146, 19.37], [8.147, 3.855, 19.253], [4.811, 4.757, 22.871], [6.56, 7.242, 24.63], [6.562, 1.99, 24.624], [6.533, 3.387, 20.889], [1.284, 8.938, 19.052], [4.81, 7.282, 22.675], [3.136, 6.132, 21.001], [4.811, 2.031, 22.671], [10.06, 1.988, 24.63], [1.313, 10.006, 22.87], [3.063, 0.62, 23.156], [1.31, 7.284, 22.68], [6.735, 9.974, 17.233], [6.603, 10.22, 19.378], [8.315, 8.534, 24.261], [3.083, 4.901, 19.31], [3.062, 9.682, 24.683], [1.31, 2.033, 22.673], [4.812, 3.282, 24.256], [10.065, 9.681, 24.686], [10.061, 7.239, 24.639], [1.333, 7.544, 20.554], [10.063, 5.872, 23.164], [1.261, 2.222, 20.544], [1.312, 3.284, 24.259], [6.565, 0.619, 23.155], [3.062, 5.872, 23.163], [4.82, 5.534, 16.33], [10.176, 0.817, 21.04], [9.969, 6.117, 21.016], [8.434, 6.344, 18.902], [1.243, 4.028, 16.707], [4.84, 7.459, 20.496], [4.782, 2.24, 20.58], [6.562, 4.43, 24.684], [8.277, 1.112, 19.275], [6.115, 7.387, 16.607], [9.84, 4.887, 17.226], [6.58, 6.068, 20.896], [10.063, 4.429, 24.687], [3.004, 10.145, 19.318], [3.061, 4.43, 24.686], [3.255, 10.133, 17.201], [3.154, 8.634, 20.695], [4.868, 9.473, 15.197], [10.062, 8.632, 20.828], [8.212, 2.38, 20.591], [6.44, 4.689, 19.472], [1.202, 5.48, 15.121], [3.051, 4.82, 17.187], [1.304, 6.079, 19.18], [0.152, 3.163, 14.979], [9.116, 5.287, 13.943], [9.751, 10.262, 17.223], [4.916, 3.68, 19.074], [4.84, 8.606, 16.754], [4.952, 1.706, 16.259], [4.798, 4.038, 14.959], [3.42, 1.063, 16.041], [0.859, 4.42, 12.224], [8.362, 9.398, 16.544], [2.98, 3.388, 20.661], [0.168, 4.608, 13.955], [8.759, 7.578, 16.425], [4.428, 10.049, 13.198], [3.142, 0.579, 14.366], [1.342, 0.915, 19.042], [2.156, 2.263, 16.477], [8.296, 5.939, 17.133], [8.343, 9.024, 19.053]]}, "structure_after_r2SCAN": {"cell_angstrom": [10.5, 10.5, 30.0], "elements": "O Si O O O O Si O O O Si O O Si O O Si Si Si O O Si O O O Si Si O Si O O O Si O O Si Si O O Si O Si O Si O O O O Si Si O O Si O O Si O O Si O O O O O O O Si O O O Si O O O Hf O O O O O Hf O O Hf O O Hf O O O Hf O O O Hf O O O Hf O Hf O O O O O O O O O O O Hf O O Hf Hf Hf O O Hf O O Hf Hf Hf Hf Hf Hf Hf O O O Hf Hf Hf O O O O O O Hf O O O O O Ti Ti O O O O O O O Mo O O Mo O Mo O Mo O Ti O O O Ti O", "tags": "0100100010110011011101001011001101001001100010000001001000010111011011111122122211121122122121122121112221121222221121222221212221111111211112121111111111111111111111111111", "positions_angstrom": [[7.891, 5.193, 6.452], [9.25, 1.848, 10.591], [6.822, 0.282, 8.182], [1.609, 0.13, 8.133], [2.143, 1.139, 10.26], [0.536, 1.276, 6.011], [8.693, 3.921, 7.116], [8.406, 7.182, 8.153], [3.484, 8.832, 12.235], [0.491, 7.145, 8.046], [8.812, 4.733, 10.2], [7.784, 1.688, 9.983], [2.058, 3.404, 5.502], [9.74, 7.282, 9.092], [9.746, 6.093, 10.225], [6.535, 7.194, 11.975], [4.563, 2.6, 8.391], [2.243, 8.157, 11.453], [2.175, 5.212, 11.668], [7.315, 5.164, 10.499], [5.439, 8.671, 7.885], [9.895, 9.426, 11.264], [3.94, 5.146, 5.364], [1.858, 6.798, 5.773], [4.941, 6.252, 10.047], [4.308, 0.776, 6.062], [6.059, 5.873, 11.19], [0.923, 9.072, 11.685], [6.03, 9.64, 9.036], [7.02, 7.79, 5.979], [6.948, 8.968, 10.15], [4.147, 1.021, 12.067], [7.302, 1.797, 8.448], [9.795, 8.762, 9.768], [4.41, 7.724, 5.618], [0.564, 7.515, 6.45], [7.085, 8.685, 11.756], [9.622, 7.086, 5.822], [4.414, 2.258, 5.313], [4.508, 4.849, 13.52], [9.66, 0.55, 11.474], [1.221, 1.483, 8.935], [6.127, 2.892, 8.489], [3.434, 6.524, 6.1], [5.604, 4.842, 12.334], [3.928, 3.719, 7.436], [5.436, 10.142, 5.705], [4.317, 1.161, 7.654], [8.194, 6.815, 6.573], [3.628, 3.622, 5.847], [8.135, 2.38, 7.164], [1.943, 6.737, 12.158], [0.884, 2.815, 6.431], [3.536, 6.479, 7.709], [10.199, 1.704, 9.303], [1.424, 10.497, 6.511], [8.848, 4.271, 8.677], [2.868, 0.084, 5.774], [5.616, 8.594, 6.269], [9.25, 3.411, 11.114], [0.703, 9.109, 6.192], [6.184, 9.701, 12.619], [3.16, 4.456, 12.689], [4.739, 10.363, 9.838], [10.112, 3.799, 6.343], [4.112, 2.522, 9.913], [3.464, 6.448, 9.355], [1.507, 2.741, 7.948], [2.754, 7.824, 9.929], [8.678, 8.753, 12.099], [3.782, 1.04, 10.505], [2.571, 5.242, 10.083], [4.415, 6.248, 14.344], [6.357, 0.749, 20.778], [9.87, 0.434, 22.877], [8.122, 9.818, 22.59], [9.812, 3.135, 20.49], [6.37, 9.496, 24.402], [8.121, 7.094, 22.398], [8.117, 1.844, 22.391], [9.824, 4.657, 19.153], [4.594, 5.926, 18.665], [3.377, 7.308, 16.473], [4.619, 8.348, 23.979], [6.328, 8.478, 20.483], [4.62, 0.655, 18.887], [1.118, 8.35, 23.983], [1.118, 4.571, 22.593], [4.718, 8.671, 18.504], [4.619, 9.819, 22.588], [8.118, 3.095, 23.977], [0.97, 3.455, 18.491], [8.12, 4.569, 22.591], [6.53, 4.852, 17.055], [8.139, 7.417, 20.299], [2.87, 1.803, 24.346], [2.874, 7.054, 24.355], [8.171, 9.764, 14.704], [6.369, 5.683, 22.882], [2.83, 0.695, 20.744], [9.933, 9.96, 19.102], [7.962, 3.66, 18.995], [4.617, 4.57, 22.592], [6.366, 7.055, 24.35], [6.368, 1.803, 24.345], [6.333, 3.204, 20.612], [1.096, 8.751, 18.789], [4.615, 7.095, 22.395], [2.949, 5.944, 20.721], [4.617, 1.844, 22.391], [9.866, 1.802, 24.35], [1.118, 9.82, 22.59], [2.869, 0.434, 22.876], [1.116, 7.097, 22.4], [6.567, 9.817, 16.972], [6.42, 10.039, 19.113], [8.12, 8.347, 23.981], [2.874, 4.712, 19.048], [2.868, 9.496, 24.403], [1.116, 1.847, 22.393], [4.618, 3.095, 23.977], [9.871, 9.494, 24.406], [9.866, 7.052, 24.359], [1.14, 7.361, 20.278], [9.868, 5.685, 22.885], [1.062, 2.041, 20.27], [1.117, 3.097, 23.979], [6.371, 0.432, 22.875], [2.868, 5.685, 22.884], [4.641, 5.401, 16.183], [9.978, 0.642, 20.761], [9.773, 5.937, 20.744], [8.28, 6.176, 18.636], [1.046, 3.882, 16.449], [4.653, 7.271, 20.219], [4.586, 2.06, 20.301], [6.368, 4.243, 24.404], [8.086, 0.928, 19.006], [5.941, 7.219, 16.382], [9.64, 4.72, 16.976], [6.38, 5.88, 20.599], [9.868, 4.242, 24.407], [2.808, 9.964, 19.061], [2.867, 4.243, 24.406], [3.079, 9.957, 16.968], [2.974, 8.443, 20.418], [4.724, 9.35, 14.984], [9.872, 8.452, 20.559], [8.017, 2.191, 20.322], [6.25, 4.5, 19.184], [1.009, 5.424, 14.945], [2.841, 4.67, 16.932], [1.102, 5.894, 18.914], [-0.035, 3.108, 14.693], [8.924, 5.292, 13.787], [9.592, 10.121, 16.98], [4.712, 3.496, 18.799], [4.669, 8.447, 16.527], [4.73, 1.534, 15.936], [4.764, 3.916, 14.824], [3.192, 0.884, 15.79], [0.756, 4.492, 12.054], [8.203, 9.262, 16.296], [2.778, 3.202, 20.39], [-0.02, 4.608, 13.751], [8.57, 7.44, 16.185], [4.442, 10.046, 13.088], [2.891, 0.378, 14.14], [1.159, 0.734, 18.772], [1.956, 2.117, 16.219], [8.12, 5.785, 16.87], [8.155, 8.842, 18.782]]}, "run_times": ["melt and quench of 2 cells with the learned potential PET-MAD, 64 runs (172 atoms): 2,129 to 6,232 s each on 4 vCPUs (AMD EPYC, Intel Xeon).", "r²SCAN relaxation, 128 runs (172 atoms): 163 to 1,168 s each on 16 vCPUs (AMD EPYC, Intel Xeon).", "HSE06 single point, 4 runs (172 atoms): 788 to 1,011 s each on 16 vCPUs (AMD EPYC)."]}